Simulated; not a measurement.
{"property": "adsorption energy", "adsorbate": "CHF3", "adsorbate_name": "trifluoromethane", "adsorbate_formula": "CHF3", "surface": "bare β-Ga₂O₃(010)", "series": ["Adsorption of CHF3 on bare oxides, changing the oxide", "Adsorption of CHF3 on β-Ga₂O₃(010), changing how the surface is ended"], "definition": "The energy of the slab with one adsorbate, less those of the relaxed clean slab and the free adsorbate, so that a negative one means binding. It has no zero-point, thermal or spin–orbit term.", "method": "Plane-wave PAW DFT, with a dipole correction and Gaussian smearing of 0.01 eV, extrapolated to none. r²SCAN+rVV10 relaxed the slabs at a cutoff of 570 eV with the Γ point. rev-vdW-DF2, RPBE-D3, HSE06-D3 and ωB97M-V are self-consistent single points on those structures, at 510 eV (570 for ωB97M-V). D3 is the dftd3 library's, with zero damping for RPBE and Becke–Johnson damping for HSE06. The free adsorbate is in a box, at Γ. The DFT code's cutoffs are the middle of a smooth edge, and its single points have its search for lower electronic states. The slab's runs have no spin, and that with the adsorbate was tested for a magnetic state.", "slab": "The slab was cut from the bulk crystal, with 6 planes, of which the lowest 2 are held. Its back is bare and relaxed. Its cell has 48 Ga and 72 O, and one adsorbate on one side, which is 0.73 per nm².", "search": "The learned potential PET-MAD with D3 and another learned potential proposed poses from 208 starts and 48 further moves. DFT took a few steps in 10 trials, and went on to relax 4. The search was for the whole molecule, and didn't look for its reactions, whose products may lie much lower. Starts were put in contact, so a barrier may lie between the gas and a structure here.", "known_errors": "Against 25 measured energies of small molecules on bare MgO, TiO₂ and ZnO, r²SCAN+rVV10 passed our check. It missed them by 0.12 eV on average (20% of their mean), always binding too strongly, and changes between like cases by 0.08 eV (23%). The other methods' errors in the energies were 9% in rev-vdW-DF2, 17% in RPBE-D3, 24% in HSE06-D3 and 19% in ωB97M-V. None of those adsorbates had F, so this case counts as unchecked. In 76 adsorptions of molecules on silicon and, less often, its oxide and nitride, mostly weak ones, the mean differences from our values corrected to CCSD(T) were 8% (0.05 eV) for r²SCAN+rVV10, 10% for rev-vdW-DF2, 12% for ωB97M-V, 15% for RPBE-D3 and 17% for HSE06-D3. In 70 random cases, two searches that were at least as thorough as this one differed by over 0.05 eV in five (by up to 1.2 eV, or about 50%), and in a sixth only one of them found a minimum with the molecule whole. So a lower structure is missed in a few per cent or more. In 25 cases, 1.3 to 2 times the area moved the energy by 0.02 eV on average (1%), and 0.19 at most. In 27 cases on nine crystalline faces, a slab half as thick again moved it by 0.01 eV on average (1%) and 0.08 at most, but on rutile TiO₂(110) the thickness moved it by up to 0.3 eV (12%).", "notes": ["The energies here count from a higher, metastable form."], "adsorption_energy_eV": {"r²SCAN+rVV10": -0.7, "rev-vdW-DF2": -0.44, "RPBE-D3": -0.27, "HSE06-D3": -0.52, "ωB97M-V": -0.67}, "agreement": "The 5 functionals agree on the sign. They span 0.43 eV, or 61% of r²SCAN+rVV10's value.", "log10_of_the_desorption_rate_per_s": {"about": "Only an estimate, which takes the binding energy for the barrier. Its prefactor of 1e16 per second is assumed, and could be off by two or three powers of ten. Each 0.1 eV of error in the energy is about another, and r²SCAN+rVV10 mostly binds too strongly, so the true rate is probably higher, and may lie outside the range. A reaction may come first.", "150 °C": {"r²SCAN+rVV10": 8, "range_over_the_functionals": [8, 13]}, "300 °C": {"r²SCAN+rVV10": 10, "range_over_the_functionals": [10, 14]}}, "in_r²SCAN+rVV10": {"geometry": {"about": "A bond here is a distance within 0.4 Å of the sum of two covalent radii, or 0.3 Å with H, and a partial one within about 0.7 Å.", "binding": "Its F is near enough to the surface's Ga for a long or partial bond.", "bonds_to_the_surface": {"adsorbate F (which had bonds to 1 C) to surface Ga (which had bonds to 3 O)": {"ang": [2.28], "bond_index_ICOBI": [0.16]}}, "height_of_its_lowest_F_over_the_outermost_O_ang": 1.69, "its_most_changed_bonds_free_and_adsorbed_ang": {"C–F": [[1.338, 1.37], [1.339, 1.37], [1.338, 1.313]], "C–H": [[1.091, 1.088]]}, "largest_move_in_the_slab_but_for_H_ang": {"Ga": 0.09}, "shortest_distance_to_its_periodic_images_ang": 9.58}, "parts_of_the_energy_eV": {"straining_the_slab": 0.06, "straining_the_adsorbate": 0.06, "joining_the_two_in_those_shapes": -0.82}, "rVV10's_term_within_the_whole_eV": -0.21, "bader_charges_e": {"net_on_the_adsorbate's_atoms": 0.0, "at_its_closest_bonds_before_and_after": {"adsorbate F (which had bonds to 1 C)": [-0.67, -0.68], "surface Ga (which had bonds to 3 O)": [1.85, 1.9]}}, "dipole_of_the_free_adsorbate_debye": 1.56, "shift_of_the_vacuum_level_on_adsorption_eV": -0.29, "vibrations": {"about": "Harmonic and unscaled. The slab is fixed. Modes against the surface are rough, and those under 100 cm⁻¹ aren't listed.", "free_per_cm": [3102, 1376, 1375, 1133, 1128, 1125, 696, 503, 503], "adsorbed_per_cm": [3155, 1384, 1340, 1194, 1045, 986, 682, 506, 493, 172, 117], "change_of_zero_point_energy_on_adsorption_eV": 0.03}, "other_relaxed_structures": [{"binding": "1 of its F is bonded to 1 Ga of the surface.", "closest_bonds": ["adsorbate F (which had bonds to 1 C) to surface Ga (which had bonds to 3 O), 2.17 Å"], "energy_from_the_same_zero_eV": -0.69}], "structure": {"about": "In Å, from the slab's nearest atom, with z along the outward normal.", "cell_ang": [[11.595, 0.0, 0.0], [-2.913, 11.854, 0.0], [0.0, 0.0, 25.0]], "adsorbate": ["C 0.51 1.75 2.22", "H 0.88 0.81 1.82", "F 0.43 1.80 3.53", "F -0.73 2.03 1.72", "F 1.31 2.78 1.82"], "nearest_atoms_of_the_slab": ["O 0.00 0.00 0.00", "Ga 1.45 3.73 -0.25", "Ga -1.52 0.94 -0.25", "O 2.63 0.41 0.07", "O 3.05 4.31 0.03", "O -0.10 4.62 -0.01", "O -1.37 2.26 -1.51", "Ga 1.52 0.45 -1.44", "O -3.14 0.39 0.06", "O 1.29 2.39 -1.50", "O -2.73 4.26 0.05", "Ga -0.08 -1.83 -0.39"]}}, "orbital_levels_from_the_vacuum_eV": {"about": "A thin slab's edges differ from a thick crystal's, and may be those of either face. An empty level within 1.2 eV of the vacuum is left out.", "r²SCAN+rVV10": {"clean_slab_over_the_whole_zone": {"highest_filled": -6.41, "lowest_empty": -4.49}, "free_adsorbate": {"highest_filled": -9.95}, "with_the_adsorbate_on_the_mesh": {"highest_filled": -6.13, "lowest_empty": -4.18, "shares_of_those_on_the_adsorbate": [0.0, 0.01]}}, "HSE06": {"clean_slab_over_the_whole_zone": {"highest_filled": -7.19, "lowest_empty": -4.08}, "free_adsorbate": {"highest_filled": -11.04}, "with_the_adsorbate_on_the_mesh": {"highest_filled": -6.93, "lowest_empty": -3.79, "shares_of_those_on_the_adsorbate": [0.0, 0.01]}}}, "runs_below": "They are those on the slab with its adsorbate, and any that ran out of memory. The references' had like inputs, and are left out with their warnings. The first steps were stopped after six on purpose, which the DFT code can call a failure.", "run_times": ["relaxations with a learned potential, and not DFT (125 atoms): 26 s on one shared H100.", "search for poses with the learned potential PET-MAD-S 1.6.0 and D3 (125 atoms): 1,343 s on 16 vCPUs (AMD EPYC).", "r²SCAN+rVV10 first steps from several poses in the DFT code, 3 runs (125 atoms): 141 to 522 s each on 8 vCPUs (AMD EPYC, Intel Xeon).", "r²SCAN+rVV10 relaxation, 3 runs (125 atoms): 98 to 290 s each on 8 vCPUs (AMD EPYC, Intel Xeon).", "r²SCAN+rVV10 forces at displaced structures, for vibrations, in the DFT code (125 atoms): 911 s on 8 vCPUs (AMD EPYC).", "r²SCAN+rVV10 single point, 2 runs (125 atoms): 269 to 341 s each on 8 vCPUs (AMD EPYC, Intel Xeon).", "rev-vdW-DF2 and RPBE single points (125 atoms): 67 s on 8 vCPUs (Intel Xeon).", "HSE06 single point (125 atoms): 367 s on 8 vCPUs (AMD EPYC).", "ωB97M-V single point (125 atoms): 1,338 s on 8 vCPUs (AMD EPYC)."]}